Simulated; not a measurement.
{"formula": "SrCaGe", "space_group": "P-62m", "property": "elastic stiffness", "method": {"name": "r²SCAN, from the stresses under strains of about 2% with the atoms relaxed, at 0 K", "program": "dft", "known_error": "In our tests of r²SCAN on semiconductors and insulators without moments, the bulk modulus was typically 6% from the measured one (167 crystals), and the shear modulus 4%, mostly too high (57). The strained cells have tetrahedra with Blöchl's correction."}, "notes": ["The constants are the independent ones, in Voigt's notation, with x along a and y in the plane of a and b.", "The first three moduli are a polycrystal's, as Hill's means of Reuss's and Voigt's bounds, and they give the sound speeds and the Debye temperature. The hydrostatic bulk modulus is a single crystal's, in the limit of zero pressure. The minimum conductivity is Cahill's estimate of what vibrations alone would carry in the same solid fully disordered, at high temperature, and isn't the crystal's.", "An elastically stable crystal can still have unstable vibrations."], "caution": "The crystal's structure or ground state is in some doubt; see the notes after the results.", "structure": {"cell": {"a": 8.093, "c": 4.858}, "sites": [["Sr", "3f", 0.4183, 0, 0], ["Ca", "3g", 0.7427, 0, 0.5], ["Ge", "1a", 0, 0, 0], ["Ge", "2d", "1/3", "2/3", 0.5]], "relaxed_in": "r²SCAN", "starting_structure": "a calculated one from the Open Quantum Materials Database"}, "values": {"bulk_modulus_GPa": 36.3, "shear_modulus_GPa": 26.3, "young_modulus_GPa": 63.6, "poisson_ratio": 0.21, "elastically_stable": true, "elastic_constants_GPa": {"C11": 67.7, "C12": 23.1, "C13": 18.7, "C33": 70.3, "C44": 31.2}, "density_g_per_cm3": 3.62, "hydrostatic_bulk_modulus_GPa": 36.3, "bulk_modulus_bounds_GPa": [36.3, 36.3], "shear_modulus_bounds_GPa": [26.0, 26.6], "universal_anisotropy_index": 0.12, "bulk_over_shear_modulus": 1.38, "young_moduli_along_x_y_z_GPa": [57.5, 57.5, 62.6], "linear_compressibilities_along_x_y_z_per_TPa": [9.08, 9.08, 9.4], "longitudinal_sound_speed_km_per_s": 4.44, "transverse_sound_speed_km_per_s": 2.7, "mean_sound_speed_km_per_s": 2.98, "debye_temperature_K": 283, "minimum_lattice_thermal_conductivity_W_per_m_K": 0.56}, "ground_state": {"method": "r²SCAN", "program": "dft", "energy_above_hull_meV_per_atom": 42, "magnetic_order": "none"}, "notes_on_the_results": {"notes": ["The remaining notes are on the crystal's structure and ground state.", "The crystal lies 42 meV per atom above another structure of this formula, a measured one (COD 1528698) in space group Pnma.", "In r²SCAN, a gap as narrow as this crystal's is often half the real one, or less."]}, "run_times": {"this_property": ["r²SCAN relaxation in a fixed cell for the elastic constants, 4 runs (9 atoms, 1,134 k-points): from 23 s (3 steps) to 80 s (4 steps) on 16 vCPUs (Intel Xeon), summing to 3.5 min."]}}